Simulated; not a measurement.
{"formula": "CsBa2LaBr8", "space_group": "Pmmm", "property": "spin–orbit splittings at the band edges", "method": {"name": "r²SCAN with spin–orbit coupling", "program": "dft", "known_error": "In our tests on 11 semiconductors with no atom heavier than tellurium, r²SCAN's split-off energies were typically 5% under the measured ones (in Carrier and Wei, arXiv:cond-mat/0403409), while its gaps are usually too narrow, and its spin splittings have had only one test against measurement (Sakano et al., arXiv:1205.3005)."}, "notes": ["The bands, and so the gap, were made self-consistent with spin–orbit coupling, with no atom moved.", "The crystal has an inversion, which with time reversal keeps every level twofold, so no band's spins are split.", "Coordinates of k are in the reciprocal axes of the conventional cell.", "The remaining notes are on the crystal's structure and ground state.", "The gap of a halide in r²SCAN+rVV10 is typically 25 to 35% too narrow, by our tests."], "structure": {"cell": {"a": 5.517, "b": 7.696, "c": 10.622}, "sites": [["Cs", "1a", 0, 0, 0], ["Ba", "2t", 0.5, 0.5, 0.2478], ["La", "1c", 0, 0, 0.5], ["Br", "2o", 0.5, 0.2656, 0], ["Br", "2p", 0.5, 0.2227, 0.5], ["Br", "4u", 0, 0.2529, 0.283]], "relaxed_in": "r²SCAN+rVV10", "starting_structure": "a calculated one from the Alexandria database"}, "values": {"r²SCAN_gap_without_the_coupling_eV": 3.04, "r²SCAN_gap_with_the_coupling_eV": 2.93, "valence_top_at": "zone-boundary point k = (0, 0, 0.5)", "conduction_bottom_at": "zone-boundary point k = (0.5, 0, 0.5)", "valence_spin_splitting_meV": 0, "valence_spin_splitting_coefficient_α_eV_Å": 0, "conduction_spin_splitting_meV": 0, "conduction_spin_splitting_coefficient_α_eV_Å": 0}, "ground_state": {"method": "r²SCAN+rVV10", "program": "dft", "energy_above_hull_meV_per_atom": 75, "magnetic_order": "none"}, "notes_on_the_results": {"notes": ["Without the coupling, the conduction edge at the zone-boundary point k = (0.5, 0, 0) has three levels within 67 meV. With it, the second pair of levels there lies 36 meV higher than the first, and the third 113 meV higher. The closest fit to one threefold level has a split-off energy of 82 meV, with the reverse of the coupling's sign in p orbitals. That doesn't count as a value, since they may be unrelated f levels of La.", "Without the coupling, the valence edge isn't a threefold level that lies clear of the other bands, so it gets no split-off energy.", "The remaining notes are on the crystal's structure and ground state.", "The crystal's relaxation began in space group P2/m with 12 atoms in the primitive cell, and ended within 0.03 Å of the higher symmetry of space group Pmmm."]}, "run_times": {"this_property": ["r²SCAN single point, 2 runs (12 atoms): 8 s (24 k-points) and 16 s (96 k-points) on 4 vCPUs (AMD EPYC).", "r²SCAN single point with band energies, 2 runs (12 atoms, 24 k-points): 5 s (bands at 76 k-points) and 5 s (bands at 35 k-points) on 16 vCPUs (AMD EPYC).", "r²SCAN+SOC single point with band energies (12 atoms, 24 k-points, with a search for the band edges over many further k-points): 16 s on 16 vCPUs (Intel Xeon).", "Together these used 8.5 vCPU-minutes."]}}